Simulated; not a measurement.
{"formula": "Ag3BiSb2S6", "space_group": "P-1", "property": "relaxed structure and formation energy", "method": {"name": "r²SCAN", "program": "dft", "known_error": "On compounds other than oxides and halides in our tests, it missed measured formation enthalpies by 0.06 eV per atom and volumes by 1.6% on average. Its competing phases and elements may have used any of our builds. Put on one zero, their energies agreed within 0.13 meV per atom in nine of ten, but about one magnetic run in fifty ended in another state."}, "notes": ["A learned potential took the relaxation's first steps, and DFT finished it. No distortion of lower symmetry was looked for, except any that an order of spins or orbitals brings, so the crystal may be unstable against one.", "The values with spin–orbit coupling rest on a further run, with no atom moved. All the others leave it out. In our tests on four compounds of Pb, formation energies lay 0.12 eV per atom below measured enthalpies on average without the coupling, and 0.03 below with it.", "The hull is built from a list of measured and predicted phases of these elements, in the same method. Most of those were relaxed by a learned potential and then loosely by DFT, which in a few left the potential's cell as it was.", "In our tests the cohesive energies of 22 transition metals missed by 0.4 eV per atom on average, and a compound carries its elements' errors in proportion.", "Without spin–orbit coupling, which lowers free atoms of Tl, Pb, Bi and Po, the cohesive energy is too high.", "A label such as Ag1 counts that element's sites, in the structure's order.", "Our list of phases has no other structure of this formula, so none was compared.", "r²SCAN puts Cu's and Ag's filled d levels too high, so such a compound's gap is typically 0.6 to 1.1 eV too narrow, and can close.", "With spin–orbit coupling a gap in r²SCAN is usually too narrow, so it needn't be nearer the real one than the gap without."], "caution": "Some of these results are doubtful; see the notes after them.", "values": {"formation_energy_eV_per_atom": -0.278, "energy_above_hull_meV_per_atom": 7, "cohesive_energy_eV_per_atom": 3.09, "band_gap_eV": 1.42, "gap_is_direct": false, "least_direct_gap_eV": 1.46, "density_g_per_cm3": 5.75, "volume_Å3_per_atom": 23.3, "magnetic_order": "none", "formation_energy_with_spin_orbit_eV_per_atom": -0.248, "band_gap_with_spin_orbit_eV": 1.11, "least_direct_gap_with_spin_orbit_eV": 1.11, "dimensions_of_bonding": 3, "is_polar": false, "nearest_neighbours_Å": {"Sb–S": 2.46, "Ag–S": 2.54, "Bi–S": 2.67}, "neighbours": {"Ag1": "6 S at 2.58 to 3.07 Å [AgS₆ octahedron, uneven bonds, angles 76 to 104°]", "Ag2": "4 S (2 at 2.54, 1 at 2.84 and 1 at 2.96 Å) and 1 Ag at 3.14 Å [AgS₄, with angles of 88 to 146°; 1 more S at 3.45 Å]", "Ag3": "5 S (4 at 2.54 to 2.90 and 1 at 3.33 Å) [1 more S at 3.87 Å]", "Bi": "6 S at 2.67 to 3.07 Å [BiS₆ octahedron, uneven bonds, angles 77 to 109°]", "Sb1 and Sb2": "5 S (3 at 2.46 to 2.53 and 2 at 3.16 to 3.31 Å) [SbS₃ trigonal pyramid; 1 more S at 3.47 to 3.48 Å]", "S1": "1 Sb at 2.47 Å and 4 Ag at 2.54 to 2.96 Å", "S2": "2 Sb at 2.46 and 3.29 Å and 3 Ag (1 at 2.56, 1 at 2.58 and 1 at 2.84 Å)", "S3": "1 Sb at 2.51 Å, 2 Bi at 2.68 and 3.07 Å and 3 Ag (1 at 2.80, 1 at 3.07 and 1 at 3.33 Å)", "S4": "1 Sb at 2.53 Å, 2 Bi at 2.67 and 3.03 Å and 2 Ag at 2.77 and 3.03 Å", "S5": "2 Sb at 2.48 and 3.22 Å, 2 Ag at 2.54 and 2.90 Å and 1 Bi at 2.85 Å", "S6": "3 Sb (1 at 2.47, 1 at 3.16 and 1 at 3.31 Å), 1 Ag at 2.54 Å and 1 Bi at 2.81 Å"}, "shortest_distances_of_other_pairs_Å": {"Ag–Sb": 3.58, "Sb–Sb": 3.74, "Bi–Sb": 3.86, "Ag–Bi": 3.89}, "lowest_mixture_of_other_formulas": [{"formula": "AgSbS2", "space_group": "C2/c", "share_of_atoms": 0.556, "formation_energy_eV_per_atom": -0.264, "structure_is_from": "the Materials Project"}, {"formula": "AgBi3S5", "space_group": "C2/m", "share_of_atoms": 0.25, "formation_energy_eV_per_atom": -0.383, "structure_is_from": "the Materials Project"}, {"formula": "Ag3SbS3", "space_group": "P2_1/c", "share_of_atoms": 0.194, "formation_energy_eV_per_atom": -0.218, "structure_is_from": "the Materials Project"}], "energy_above_that_mixture_meV_per_atom": 7}, "structure": {"cell": {"a": 7.84, "b": 8.352, "c": 8.956, "alpha": 100.04, "beta": 104.15, "gamma": 90.11}, "sites": [["Ag", "2i", 0.0068, 0.243, 0.4992], ["Ag", "2i", 0.0989, 0.9199, 0.1414], ["Ag", "2i", 0.2901, 0.582, 0.8476], ["Bi", "2i", 0.4953, 0.7475, 0.4949], ["Sb", "2i", 0.172, 0.4187, 0.1722], ["Sb", "2i", 0.3615, 0.0849, 0.8332], ["S", "2i", 0.0229, 0.8008, 0.7991], ["S", "2i", 0.1446, 0.2966, 0.7965], ["S", "2i", 0.2401, 0.5213, 0.462], ["S", "2i", 0.2703, 0.9798, 0.5409], ["S", "2i", 0.3727, 0.7548, 0.1693], ["S", "2i", 0.4434, 0.2666, 0.1851]], "relaxed_in": "r²SCAN", "before_relaxation": {"source": "a calculated one from the Open Quantum Materials Database", "space_group": "P-1", "cell": {"a": 7.867, "b": 8.345, "c": 9.015, "alpha": 100.25, "beta": 104.3, "gamma": 90.08}, "sites": [["Ag", "2i", 0.0049, 0.2454, 0.4999], ["Ag", "2i", 0.11, 0.9244, 0.1438], ["Ag", "2i", 0.2999, 0.5792, 0.8502], ["Bi", "2i", 0.496, 0.7477, 0.495], ["Sb", "2i", 0.1695, 0.4167, 0.1693], ["Sb", "2i", 0.3602, 0.0854, 0.8342], ["S", "2i", 0.0265, 0.8044, 0.799], ["S", "2i", 0.142, 0.3006, 0.7986], ["S", "2i", 0.2404, 0.5176, 0.4615], ["S", "2i", 0.2683, 0.9829, 0.5401], ["S", "2i", 0.3732, 0.7487, 0.1682], ["S", "2i", 0.4418, 0.2594, 0.1824]]}}, "notes_on_the_results": {"notes": ["Through its 6 S, Ag1 shares edges with 4 Ag, 2 Bi and 2 Sb, and corners with 3 Ag (Ag–S–Ag 94 to 167°), 4 Bi and 3 Sb. Through its 4 S, Ag2 shares edges with 2 Ag and 1 Sb, and corners with 5 Ag (Ag–S–Ag 94 to 167°), 1 Bi and 4 Sb. Through its 5 S, Ag3 shares edges with 3 Ag, 1 Bi and 2 Sb, and corners with 2 Ag (Ag–S–Ag 149 to 151°), 2 Bi and 5 Sb. Through its 6 S, Bi shares edges with 3 Ag, 2 Bi and 4 Sb, and corners with 7 Ag and 1 Sb. Through its 5 S, Sb1 shares edges with 3 Ag, 2 Bi and 1 Sb, and corners with 7 Ag and 2 Sb (Sb–S–Sb 150 to 152°). Through its 5 S, Sb2 shares edges with 2 Ag, 2 Bi and 2 Sb, and corners with 5 Ag, 1 Bi and 2 Sb (Sb–S–Sb 150 to 152°).", "The formation energy is relative to fcc Ag, rhombohedral Bi, rhombohedral Sb and orthorhombic S₈.", "No moments survive from a start with parallel spins.", "The band gap is indirect, from the zone-boundary point k = (0, 0, 0.5) to a point near k = (0.15, −0.14, 0.48). At their nearest, the two edges' k-points lie 0.16 Å⁻¹ apart. The least direct gap lies at a point near k = (0.09, −0.05, 0.48). Here k is in the reciprocal axes of the conventional cell.", "Its band edges weren't searched for again with spin–orbit coupling, so its gap with that may be too wide."]}, "run_times": {"relaxation_and_ground_state": ["The learned potential PET-MAD, first guess at the structure, which DFT may not use (24 atoms): 14 s on 4 vCPUs (AMD EPYC).", "r²SCAN single point, 2 runs (24 atoms): 12 s (18 k-points, spin-polarised) and 19 s (75 k-points) on 16 vCPUs (AMD EPYC).", "r²SCAN single point (24 atoms, 18 k-points): 12 s on 4 vCPUs (AMD EPYC).", "r²SCAN relaxation (24 atoms, 18 k-points, 9 steps): 16 s on 16 vCPUs (AMD EPYC).", "r²SCAN single point with band energies, 4 runs (24 atoms, 18 k-points): from 15 s (bands at 30 k-points) to 27 s (bands at 45 k-points) on 16 vCPUs (AMD EPYC), summing to 81 s.", "r²SCAN+SOC single point with band energies (24 atoms, 18 k-points, bands at 16 k-points): 30 s on 16 vCPUs (AMD EPYC).", "Together these used 44 vCPU-minutes."]}}